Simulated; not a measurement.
{"step": "Mo((CH3)3CN)2(N(CH3)2)2* → Mo((CH3)3CN)(N(CH3)2)2* + (CH3)3CN*", "covered_by": "B*, 27 in the cell, or 16.2 a nm²", "face": "Mo(321)", "about": "Part of a network of reactions for the thermal atomic layer deposition of Mo on itself. The slab was cut from the crystal at rev-vdW-DF2's lattice (a = 3.149 Å), and is 8.2 Å thick, with its lowest 45% of atoms held. It has narrow (110) terraces, between close-packed steps. In rev-vdW-DF2's tests of this slab with Cl, CO and an adatom, a finer k-mesh than the energies' moved an energy of adsorption by up to 0.02 eV (0.9%), a wider cell (where the site was the same) by 0.010 eV (0.5%), and more held layers by 0.007 eV (0.4%), where the percentages are of those energies' mean size.", "method": "Plane-wave PAW DFT in our DFT code. rev-vdW-DF2 made the structures and vibrations, from starts that learned potentials proposed, and r²SCAN+rVV10, optB88-vdW and RPBE are single points on those structures. optB88-vdW is close kin to rev-vdW-DF2, so their agreement shows little. RPBE has no dispersion, so it binds large fragments too weakly, to the slab and to each other. A star marks what is adsorbed. Energies are electronic, with no zero-point energy unless they say so. PET-MAD ran with D3 dispersion. The slab is Mo99, with its lowest 45 atoms held, in a cell of 1.67 nm² by 30 Å, with a dipole correction. Its k-mesh is 2×2 shifted for structures and 2×2 shifted for energies, which are extrapolated from a Gaussian smearing of 0.2 eV. Each energy had a search for lower electronic states. rev-vdW-DF2's also tested for a magnet, and the other methods have spin only where it found one. In a bond or a structure the slab's atoms are marked (s) and the layer's (l), and z is from the slab's highest atom under the layer alone. Atoms count as bonded within 1.22 times the sum of their covalent radii plus 0.1 Å, and hollows of different stacking aren't told apart. Wavenumbers are with the slab held still, so by the reduced mass the stretch of a bond to one of its atoms is too low, by up to about half where that atom is much the lighter. The layer is held still too, so the stretch of a heavy atom's bond to one of its light atoms can be several times too low. The layer serves as the surface. Its atoms stay near their places in the lowest arrangement found in which all touch the slab, and none of the slab's moves by over about 1.8 Å. Each energy is taken against that layer alone. Whatever the equation names is added to the whole layer. Whether such a layer would form, or last at a process's temperature, isn't tested here. Each reactant and product is at its lowest found, in a cell of its own with the whole layer.", "the_layer_alone_in_rev-vdW-DF2": {"copies_by_their_bonds": {"B to 3 Mo": 16, "B to 4 Mo": 10, "B to 1 Mo": 1}, "contacts_of_bonding_length_between_copies": {"B–B": 43}}, "search": "The learned potential PET-MAD began 18 scans and 40 guesses with the bonds half made, and refined the lowest. Another search began from a low pose of Mo((CH3)3CN)2(N(CH3)2)2* that DFT had relaxed. DFT tried only the lowest few paths, and a lower one may exist. Moves between sites are taken to be faster than the step.", "known_errors": ["Against 15 barriers of small molecules on Ru, Rh, Ir and NiAl, derived from measurements (three are those of functionals that match molecular beams, one of them RPBE), the mean absolute error was 0.41 eV (46% of the mean size) in rev-vdW-DF2, 0.50 (55%) in r²SCAN+rVV10, 0.35 (39%) in optB88-vdW and 0.16 (18%) in RPBE. On average rev-vdW-DF2 put the 7 from the gas 0.56 eV (77%) too low, the 5 splittings on the surface 0.29 eV (31%) too low and the 3 recombinations 0.28 eV (22%) too high. In rev-vdW-DF2, 29 differences between them of over 0.2 eV (0.87 on average) were 58% off, and 86% had the right sign. So rev-vdW-DF2 missed our pass mark (0.2 eV and 25%, with differences under 50% off and 85% right in sign). RPBE met it. Trends between faces are barely tested. No measured case had a halogen, a precursor or a large ligand, or was on Mo or a silicide.", "In all 26 whole reactions that were checked against tabulated enthalpies (of metal halides, carbonyls and RuO₄), all four methods put the way from the gaseous precursor to the film too far uphill, by a mean 1.6 to 1.9 eV a molecule (47% to 57% of the mean size). Their spread doesn't show this error, and how it's shared among the steps is unknown.", "That check is of clean faces. Among spectators only two values were checked, water's binding among O on Ru and CO's barrier to burning among O on Rh (with 0.44 of a layer, against the measured 0.5), and the mean absolute error was 0.18 eV (20% of the mean size) in rev-vdW-DF2, 0.33 (37%) in r²SCAN+rVV10, 0.18 (21%) in optB88-vdW and 0.27 (30%) in RPBE. These are too few for a pass.", "A lower arrangement may exist. A fragment that is no step's reactant has seldom had such a start.", "Of 161 random states and tops on covered faces, a search twice as long from another seed found one lower by over 0.1 eV for 29 (18%), by 1.12 eV at most, and only a higher one for 25. It found one for 1 of the 2 that had none.", "In 14 random cases with no spin in the narrower cells, VASP's r²SCAN+rVV10 gave the saddles' heights over their two ends within 0.008 eV of this program's on average (1.0% of their mean size), and 0.04 eV at worst."], "outcome": "The top is a saddle that was converged on DFT's forces, with a negative curvature along its mode. DFT relaxations from its two sides gave the structures before and after it. Those could stop at 0.05 eV/Å, so either may be a shelf and no true minimum.", "top_above_the_reactants_eV": {"covered": {"rev-vdW-DF2": 0.89, "r²SCAN+rVV10": 0.93, "optB88-vdW": 0.91, "RPBE": 1.06, "range": "0.17 eV, 18% of their mean size (0.04 eV without RPBE)"}}, "top_above_the_free_molecule_eV": {"covered": {"rev-vdW-DF2": -3.32, "r²SCAN+rVV10": -3.45, "optB88-vdW": -3.31, "RPBE": 0.4, "range": "3.85 eV, 147% of their mean size (0.14 eV without RPBE)", "signs": "differ, but only by RPBE's"}}, "rates": {"about": "By transition-state theory, at kT/h over the highest in free energy of the top and the two sides, with no tunnelling, diffusion or count of equivalent paths. Where two fragments meet, a constant is per site, and is to be multiplied by both coverages. The adsorbate's atoms vibrate harmonically on a rigid slab, with imaginary modes and those under 50 cm⁻¹ raised to that, which understates the entropy of what is loosely bound. They leave out the layer's own vibrations and the entropy of its arrangements. The products apart have no energy here, so no rise to them is counted.", "°C": [200, 300, 400], "forward": {"rev-vdW-DF2_zero_point_change_to_the_top_eV": -0.05, "rev-vdW-DF2_prefactor_over_the_top_at_300_°C_per_s": "3.7e+12", "log10_rate_constant_per_s": {"rev-vdW-DF2": [3.6, 5.2, 6.3], "r²SCAN+rVV10": [3.1, 4.8, 6.0], "optB88-vdW": [3.3, 5.0, 6.1], "RPBE": [1.8, 3.7, 5.0], "range": [1.8, 1.5, 1.3], "range_without_RPBE": [0.5, 0.4, 0.3]}}, "from_the_gas": {"about": "Of an ideal gas that is trapped at every collision, and then either leaves or takes this step, on 15 sites a nm².", "collisions_per_site_and_s_at_10_Pa": [4500.0, 4100.0, 3700.0], "log10_chance_per_collision": {"rev-vdW-DF2": [0.0, 0.0, 0.0], "r²SCAN+rVV10": [0.0, 0.0, 0.0], "optB88-vdW": [0.0, 0.0, 0.0], "RPBE": [-17.6, -16.6, -15.9], "range": [17.6, 16.6, 15.9], "range_without_RPBE": [0.0, 0.0, 0.0]}}}, "in_rev-vdW-DF2": {"apart": {"Mo((CH3)3CN)2(N(CH3)2)2*": "Mo to 5 B and 1 Mo; N to 1 B (×3)"}, "along_the_path": {"before": {"eV_against_the_top_on_the_structures_mesh": -0.89, "parting_Mo1–N29_Å": 2.05, "bonded": "Mo to 5 B and 1 Mo; N to 1 B (×3)"}, "top": {"eV_against_the_top_on_the_structures_mesh": 0.0, "parting_Mo1–N29_Å": 2.92, "bonded": "Mo to 6 B and 1 Mo; N to 1 B and 1 Mo; N to 1 B (×2)"}, "after": {"eV_against_the_top_on_the_structures_mesh": -0.59, "parting_Mo1–N29_Å": 3.61, "bonded": "Mo to 7 B and 1 Mo; N to 1 B and 2 Mo; N to 1 B (×2)"}}, "at_the_top": {"bonds_to_the_slab_Å": {"Mo1–B(l)": [2.26, 2.45, 2.53, 2.55, 2.62, 2.63], "Mo1–Mo(s)": [3.44], "N29–B(l)": [1.41], "N29–Mo(s)": [2.19], "N34–B(l)": [1.54], "N43–B(l)": [1.51]}, "own_bonds_Å": {"C2–C6": 1.54, "C6–C7": 1.54, "C6–C11": 1.55, "Mo1–N15": 1.77, "C6–N15": 1.45, "C16–C20": 1.53, "C20–C21": 1.53, "C20–C25": 1.54, "C20–N29": 1.49, "Mo1–N34": 2.39, "C30–N34": 1.47, "N34–C35": 1.48, "Mo1–N43": 2.31, "C39–N43": 1.48, "N43–C44": 1.48}, "bader_charge_e": -1.48, "bader_charges_e": {"Mo1": 1.53, "C2": 0.03, "C6": 0.39, "C7": 0.03, "C11": 0.03, "N15": -0.99, "C16": 0.0, "C20": 0.36, "C21": 0.02, "C25": 0.01, "N29": -1.52, "C30": 0.29, "N34": -1.3, "C35": 0.3, "C39": 0.29, "N43": -1.34, "C44": 0.3}, "work_function_eV": {"the_layer_alone": 5.05, "with_it": 3.55}, "wavenumbers_cm-1": "70i 22 60 74 83 98 113 123 132 139 145 163 174 181 184 198 202 208 213 225 240 246 274 277 284 289 294 296 303 315 321 332 340 353 357 363 371 386 396 441 457 465 493 499 516 554 582 602 639 779 792 882 886 894 896 909 916 923 929 987 998 1002 1003 1006 1008 1009 1067 1069 1096 1114 1122 1131 1138 1138 1171 1183 1183 1186 1200 1212 1214 1323 1333 1334 1339 1361 1367 1372 1373 1391 1397 1399 1408 1411 1414 1417 1419 1425 1426 1433 1433 1435 1436 1438 1441 1443 1446 1450 1455 1458 1469 2798 2888 2894 2904 2905 2908 2940 2943 2945 2948 2950 2956 2963 2975 2977 3003 3007 3010 3014 3015 3016 3025 3034 3037 3038 3042 3050 3055 3071 3094", "structure_Å": "Mo1 0.00 0.00 2.46; C2 0.67 -1.20 6.16; H3 1.18 -1.37 7.12; H4 0.39 -2.18 5.75; H5 -0.24 -0.63 6.35; C6 1.60 -0.42 5.21; C7 2.92 -1.17 4.94; H8 3.49 -1.27 5.88; H9 2.75 -2.17 4.53; H10 3.53 -0.61 4.21; C11 1.94 0.92 5.91; H12 2.29 0.70 6.93; H13 1.06 1.56 5.97; H14 2.74 1.45 5.38; N15 0.93 -0.17 3.95; C16 -4.48 0.25 3.03; H17 -4.10 -0.72 2.68; H18 -5.09 0.09 3.94; H19 -5.18 0.64 2.26; C20 -3.35 1.26 3.29; C21 -3.96 2.59 3.75; H22 -4.46 2.45 4.71; H23 -3.19 3.37 3.87; H24 -4.70 2.96 3.03; C25 -2.45 0.71 4.41; H26 -3.05 0.44 5.29; H27 -1.70 1.45 4.72; H28 -1.93 -0.20 4.08; N29 -2.52 1.42 2.06; C30 0.68 -3.20 3.09; H31 0.45 -4.26 2.90; H32 0.86 -3.07 4.16; H33 1.61 -2.93 2.55; N34 -0.43 -2.34 2.64; C35 -1.64 -2.71 3.40; H36 -2.51 -2.16 3.01; H37 -1.86 -3.79 3.29; H38 -1.51 -2.48 4.46; C39 -0.38 3.27 3.24; H40 0.04 4.27 3.04; H41 -1.41 3.24 2.88; H42 -0.34 3.08 4.32; N43 0.44 2.26 2.53; C44 1.85 2.52 2.92; H45 1.89 2.61 4.01; H46 2.19 3.46 2.47; H47 2.51 1.71 2.59; Mo(s) -0.72 0.88 -0.79; B(l) 1.89 -0.90 0.87; B(l) 0.25 -1.04 0.26; B(l) -2.20 0.44 1.11; B(l) -1.45 -0.95 0.61; B(l) 1.05 0.58 0.54; B(l) 0.29 2.09 1.04; Mo(s) -2.58 2.49 0.16; B(l) -0.64 -2.42 1.12"}}, "doubts": ["Some of these results are doubtful; see the notes after them."], "notes_on_the_results": {"doubts": ["In rev-vdW-DF2 1 of 3 starts of Mo((CH3)3CN)2(N(CH3)2)2* didn't stay as they were. The lowest of those became Mo((CH3)3CN)2(N(CH3)2)* + N(CH3)2*, 0.29 eV below the given state, which may be short-lived.", "In rev-vdW-DF2 3 of 7 starts of Mo((CH3)3CN)2(N(CH3)2)2* on the clean face didn't stay as they were. The lowest of those became Mo((CH3)3CN)2(N(CH3)2)* + N(CH3)2*, 1.67 eV below the given state, which may be short-lived."]}, "run_times": ["a search for a fragment's layers with the learned potential PET-MAD (139 atoms): 2,822 s on 16 vCPUs (AMD EPYC).", "anneals by molecular dynamics, and relaxations with a learned potential, and not DFT (126 atoms): 32 s on one shared H100.", "relaxations with a learned potential, and not DFT (126 atoms): 2 s on one shared H100.", "rev-vdW-DF2 relaxation of a slab in our DFT code, 5 runs (126 atoms): 224 to 648 s each on 16 vCPUs (AMD EPYC, Intel Xeon).", "rev-vdW-DF2 single point on a slab in our DFT code, with a search for lower electronic states, 4 runs (126 to 173 atoms): 75 to 2,832 s each on 16 vCPUs (AMD EPYC, Intel Xeon).", "a search for a fragment's poses with the learned potential PET-MAD (173 atoms): 2,772 s on 16 vCPUs (AMD EPYC).", "a search for a step's saddles with the learned potential PET-MAD, 2 runs (173 atoms): 3,122 to 4,590 s each on 16 vCPUs (AMD EPYC).", "rev-vdW-DF2 search for a saddle and its ends in our DFT code, with the learned potential PET-MAD choosing the steps, 2 runs (173 atoms): 1,816 to 4,175 s each on 16 vCPUs (AMD EPYC).", "r²SCAN+rVV10 single point on a slab in our DFT code, with a search for lower electronic states, 2 runs (126 to 173 atoms): 360 to 427 s each on 16 vCPUs (AMD EPYC).", "optB88-vdW single point on a slab in our DFT code, with a search for lower electronic states, 2 runs (126 to 173 atoms): 127 to 279 s each on 16 vCPUs (Intel Xeon).", "RPBE single point on a slab in our DFT code, with a search for lower electronic states, 2 runs (126 to 173 atoms): 74 to 105 s each on 16 vCPUs (AMD EPYC, Intel Xeon).", "rev-vdW-DF2 force constants of an adsorbate by finite differences in our DFT code, 8 runs (173 atoms): 1,624 to 6,780 s each on 16 vCPUs (AMD EPYC, Intel Xeon)."]}